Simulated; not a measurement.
{"formula": "Rb3DyBi2Te6", "space_group": "C2/m", "property": "relaxed structure and formation energy", "method": {"name": "r²SCAN+rVV10", "program": "our DFT code"}, "notes": ["A learned potential took the relaxation's first steps, and DFT finished it. No distortion of lower symmetry was looked for, except any that an order of spins or orbitals brings, so the crystal may be unstable against one.", "The hull is built from a list of measured and predicted phases of these elements, in the same method. Most of those were relaxed by a learned potential and then loosely by DFT, which in a few left the potential's cell as it was.", "A label such as Rb1 counts that element's sites, in the structure's order.", "The formation energy is relative to bcc Rb, hcp Dy (taken without spin, though weak 5d moments would lower that metal by about 20 meV per atom in r²SCAN with 4f frozen), rhombohedral Bi and trigonal Te.", "Our list of phases has no other structure of this formula, so none was compared.", "Dy is calculated as trivalent, with its 4f electrons held in the core, so their moment and levels are left out. Its PAW file is pslibrary's, regenerated with an added f projector that was set by agreement with VASP.", "Holding 4f in the core leaves false steps in formation energy from one lanthanide to the next. The energy above the hull mostly cancels these steps. A frozen 4f shell overstates the lanthanides' contraction. In our r²SCAN tests against measured cells, insulators' volumes were typically 2% too large with Pr or Nd and 1 to 2% too small with Dy to Tm, against 0.5% too large with Y, La or Lu.", "Without spin–orbit coupling, the gap in r²SCAN+rVV10 of a compound of Pb, Bi or Po can be far wider than the real one, as it is in PbTe and Bi₂Te₃."], "values": {"formation_energy_eV_per_atom": -1.032, "energy_above_hull_meV_per_atom": 3, "band_gap_eV": 2.02, "gap_is_direct": false, "least_direct_gap_eV": 2.16, "density_g_per_cm3": 5.87, "volume_Å3_per_atom": 37.77, "magnetic_order_without_4f_moments": "none", "dimensions_of_bonding": 3, "is_polar": false, "nearest_neighbours_Å": {"Dy–Te": 3.1, "Bi–Te": 3.15, "Rb–Te": 3.62}, "neighbours": {"Rb1": "6 Te (4 at 3.62 and 2 at 3.65 Å) [RbTe₆ octahedron, angles 77 to 103°]", "Rb2": "6 Te (2 at 3.62, 2 at 3.63 and 2 at 3.64 Å) [RbTe₆ octahedron, angles 76 to 103°]", "Dy": "6 Te (4 at 3.10 and 2 at 3.11 Å) [DyTe₆ octahedron]", "Bi": "6 Te at 3.15 Å [BiTe₆ octahedron, angles 86 to 93°]", "Te1": "1 Dy at 3.11 Å, 2 Bi at 3.15 Å and 3 Rb (2 at 3.63 and 1 at 3.65 Å)", "Te2": "1 Dy at 3.10 Å, 2 Bi at 3.15 Å and 3 Rb (2 at 3.62 and 1 at 3.64 Å)"}, "lowest_mixture_of_other_formulas": [{"formula": "RbBiTe2", "space_group": "R-3m", "share_of_atoms": 0.667, "formation_energy_eV_per_atom": -0.727, "structure_is_by_analogy": true}, {"formula": "RbDyTe2", "space_group": "R-3m", "share_of_atoms": 0.333, "formation_energy_eV_per_atom": -1.65, "structure_is_by_analogy": true}], "energy_above_that_mixture_meV_per_atom": 3}, "structure": {"cell": {"a": 7.874, "b": 13.637, "c": 8.839, "beta": 107.26}, "sites": [["Rb", "2a", 0, 0, 0], ["Rb", "4g", 0, 0.331, 0], ["Dy", "2d", 0, 0.5, 0.5], ["Bi", "4h", 0, 0.1664, 0.5], ["Te", "4i", 0.2396, 0, 0.7041], ["Te", "8j", 0.2319, 0.3357, 0.7031]], "relaxed_in": "r²SCAN+rVV10", "before_relaxation": {"source": "a calculated one from the Alexandria database", "space_group": "C2/m", "cell": {"a": 7.975, "b": 13.812, "c": 8.967, "beta": 107.23}, "sites": [["Rb", "2a", 0, 0, 0], ["Rb", "4g", 0, 0.3306, 0], ["Dy", "2d", 0, 0.5, 0.5], ["Bi", "4h", 0, 0.1663, 0.5], ["Te", "4i", 0.2389, 0, 0.7012], ["Te", "8j", 0.2307, 0.3359, 0.7002]]}}, "notes_on_the_results": {"notes": ["Through its 6 Te, Dy shares edges with 6 Bi. Through its 6 Te, Bi shares edges with 3 Dy and 3 Bi. That count leaves out Rb.", "No moments survive from a start with parallel spins.", "The band gap is indirect, from the zone-boundary point k = (0, 1, 0.5) to the zone-boundary point k = (0, 0, 0.5). The least direct gap lies at the zone-boundary point k = (0, 0, 0.5). Here k is in the reciprocal axes of the conventional cell.", "A further run with spin–orbit coupling gave no result, since in it the electrons did not reach self-consistency."], "on_the_method": {"known_error": "On compounds with a large volume per atom in our tests, it missed measured formation enthalpies by 0.06 eV per atom and volumes by 1.7% on average. Its competing phases and elements may have used any of our builds. Put on one zero, their energies agreed within 0.13 meV per atom in nine of ten, but about one magnetic run in fifty ended in another state."}}, "run_times": {"relaxation_and_ground_state": ["The learned potential PET-OMat, first guess at the structure, which DFT may not use (12 atoms): 9 s on 4 vCPUs (Intel Xeon).", "Our DFT code, r²SCAN+rVV10 single point (12 atoms, 3×3×3 k-mesh, spin-polarised): 43 s on 4 vCPUs (Intel Xeon).", "Our DFT code, r²SCAN+rVV10 relaxation, 2 runs (12 atoms): 11 s (3×3×3 k-mesh, 6 steps) and 14 s (100 k-points, 2 steps) on 16 vCPUs (Intel Xeon).", "Our DFT code, r²SCAN+rVV10 single point with band energies, 2 runs (12 atoms, 3×3×3 k-mesh): 8 s (bands at 65 k-points) and 11 s (bands at 35 k-points) on 16 vCPUs."]}}